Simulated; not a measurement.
{"material": "amorphous SiO₂/largely crystalline HfO₂ with an oxide layer of 75% Nb and 25% Li", "family": "dipole layers between amorphous silica and largely crystalline hafnia", "design": {"dopant": "Li", "codopant": "Nb", "share": 75}, "added_cations_1e14_per_cm2": {"Li": 1.81, "Nb": 5.44}, "method": "Learned potentials made this structure. NEP89 quenched the two films, and PET-MAD relaxed them, and then, with every mass set to 25 u, melted the middle of the stack at 5000 K, held it at 3200 K for 4.5 ps, cooled it to 1400 K in 9 ps and then to 100 K, and relaxed it. r²SCAN at 500 eV (PAW, Γ point, dipole correction) then relaxed it for up to 12 steps, towards 0.12 eV/Å. Atoms tagged 0 stayed where the potentials put them, and those tagged 2 moved as one body. The undoped stacks' and crystalline oxides' values were calculated beforehand in the DFT code, with the same PAW files. A threshold shift is the vacuum step of a blank, which is the same stack with a layer of HfO₂, less this stack's.", "check_against_measurements": "This method missed its check: for six elements, differences between mean shifts were 0.32 V off, where 0.25 was allowed and predicting no change gives 0.44. That supports a large change's direction, and not its size. The other quantities are unchecked. No measured shift was compared for Li. No measured shift was compared for Nb.", "limits": "There is no silicon channel, gate metal or fixed charge, and the layer was put at the interface by hand. The potentials have no explicit long-range electrostatics. PET-MAD's energies favour large dipoles more than r²SCAN's do, so it probably exaggerates differences between layers. The slab's free faces can set its gap. The melt's height is fixed by an assumed volume for each oxide, which the added thickness mostly repeats.", "note": "This is one small glass. Its step scatters from glass to glass by 0.6 to 1.2 V, depending on the layer, so only the mean of many is a prediction. A state's shares are as the DFT code divides it among the atoms, and another division would give other shares.", "zero_of_the_shifts": "The blank only adds HfO₂ to HfO₂, which should shift nothing, yet its vacuum step lies 0.26 ± 0.05 V from that of the stack with no layer, for an unknown cause. So the zero of these shifts is unsure by about that much, and those from the blank were mostly more negative than the measured ones.", "threshold_shift_of_all_cells_V": {"mean": -0.38, "standard_error": 0.066, "cells": 128, "mean_from_the_stack_with_no_layer": -0.116}, "r2SCAN": {"vacuum_step_hafnia_less_silica_eV": -1.38, "slab_gap_eV": 3.205, "highest_filled_state_shares": {"O": 0.95, "Si": 0.0, "Hf": 0.05, "Nb": 0.0, "Li": 0.0}, "lowest_empty_state_shares": {"O": 0.32, "Si": 0.01, "Hf": 0.07, "Nb": 0.6, "Li": 0.0}, "threshold_shift_V": -0.444, "largest_force_left_eV_per_angstrom": 0.103, "dopants": {"Li": {"effective_coordination_number": 3.02, "oxygen_bond_angstrom": 1.89, "share_of_its_oxygens_on_Si": 0.33, "share_of_its_oxygens_on_Hf": 0.5}, "Nb": {"effective_coordination_number": 4.65, "oxygen_bond_angstrom": 1.916, "share_of_its_oxygens_on_Si": 0.39, "share_of_its_oxygens_on_Hf": 0.5}}, "Si_O_Si_bridges": 40, "oxygens_on_one_Si": 16, "O_O_bonds": 0}, "structure_from_the_learned_potentials": {"cell_angstrom": [10.5, 10.5, 29.0], "elements": "O Si O O O O O O Si Si O O O Si O O O Si O O Si O O O Si Si O Si Si Si Si O O O O O O Si Si O Si O Si O O O O O Si Si O O O Si O O O Si O O Si O Si O O Si Si O O O O O Hf O O O Hf O O O O O O O O O Hf O Hf O O O O O O O Hf O O O O O Hf O Hf O O O Hf O Hf Hf Hf O O O Hf O Hf Hf O O O Hf Hf O Hf O Hf O O Hf O O O Hf O Hf Hf Hf O Hf O O Nb Nb O O Li O Nb Li O Nb Nb O O O O O Nb O O O O O O O", "tags": "110000110001111101010001101100011000100010010101110001001001010101101000212111222211222212122122111221111212222212121111211221222122111112122111111111111111111111111111", "positions_angstrom": [[0.56, 2.485, 10.075], [0.793, 1.123, 9.228], [7.84, 9.416, 5.596], [8.157, 5.403, 7.385], [1.144, 0.239, 5.843], [3.814, 4.537, 5.583], [7.306, 8.154, 9.592], [7.228, 0.659, 9.37], [5.002, 1.686, 6.118], [2.759, 5.348, 6.546], [5.724, 2.92, 5.372], [4.66, 1.134, 12.274], [5.461, 9.72, 10.487], [4.799, 10.036, 11.93], [9.638, 2.532, 12.235], [10.115, 6.5, 13.47], [7.448, 3.324, 8.894], [8.565, 6.863, 13.224], [1.737, 1.59, 7.965], [3.309, 9.454, 11.809], [8.158, 5.497, 5.758], [0.932, 2.723, 5.645], [3.029, 6.828, 5.964], [8.895, 5.562, 9.582], [1.678, 2.38, 18.37], [9.995, 9.21, 8.648], [9.799, 8.227, 9.918], [0.461, 3.125, 11.561], [6.322, 9.556, 6.162], [4.019, 7.942, 6.58], [8.679, 4.283, 8.436], [5.163, 5.586, 9.975], [4.581, 3.968, 12.058], [1.177, 5.092, 6.445], [6.14, 9.698, 7.78], [0.122, 8.522, 5.6], [0.49, 4.74, 11.544], [4.744, 5.787, 8.442], [5.435, 4.437, 5.827], [9.903, 0.354, 8.698], [4.449, 5.489, 11.452], [5.652, 0.36, 5.502], [0.051, 3.935, 6.222], [6.753, 2.62, 12.668], [9.838, 3.474, 7.617], [5.48, 2.43, 10.219], [8.956, 8.503, 7.636], [1.416, 0.016, 10.292], [1.737, 9.604, 11.606], [6.42, 2.043, 8.974], [4.578, 7.365, 8.017], [5.369, 8.294, 5.748], [9.338, 4.465, 5.269], [8.554, 7.143, 10.069], [8.583, 6.984, 5.358], [2.973, 9.179, 6.489], [1.741, 2.648, 12.517], [1.333, 9.26, 6.446], [5.412, 1.902, 7.663], [1.14, 10.347, 12.939], [9.041, 8.372, 6.014], [5.507, 9.192, 13.137], [1.845, 1.586, 6.345], [2.871, 3.121, 17.557], [5.596, 4.886, 7.389], [5.383, 2.552, 11.829], [6.588, 9.614, 9.33], [3.397, 1.702, 5.935], [1.187, 8.074, 11.666], [3.217, 5.222, 8.129], [0.969, 8.95, 8.003], [6.674, 5.241, 5.128], [6.505, 7.795, 23.446], [1.425, 8.982, 19.472], [10.461, 6.056, 23.819], [4.1, 8.097, 18.098], [7.181, 10.136, 15.764], [3.006, 5.937, 16.963], [2.403, 9.552, 23.866], [5.208, 9.544, 23.815], [2.721, 4.297, 22.042], [0.002, 4.308, 21.856], [6.065, 8.36, 15.798], [9.309, 2.361, 20.143], [2.403, 6.046, 23.86], [7.977, 0.798, 22.055], [6.503, 0.795, 23.442], [7.649, 9.548, 23.872], [10.19, 3.561, 16.155], [0.008, 0.799, 21.859], [5.141, 6.604, 12.411], [10.453, 2.559, 23.81], [2.727, 0.797, 22.051], [2.878, 5.866, 11.309], [5.258, 7.789, 21.857], [7.98, 7.802, 22.061], [5.016, 0.918, 19.606], [1.345, 4.257, 15.31], [9.324, 9.548, 20.213], [5.251, 4.294, 21.849], [2.397, 2.551, 23.861], [4.254, 3.731, 15.246], [8.152, 0.503, 19.419], [1.454, 3.616, 19.475], [4.433, 2.006, 16.417], [0.01, 7.813, 21.866], [9.824, 4.84, 17.688], [7.974, 4.303, 22.049], [3.841, 6.046, 22.332], [7.644, 2.548, 23.861], [9.092, 6.052, 22.345], [1.254, 4.3, 23.439], [9.954, 4.159, 19.692], [5.256, 0.791, 21.854], [8.026, 0.182, 17.484], [5.206, 6.04, 23.811], [5.236, 8.113, 19.826], [4.143, 2.663, 20.226], [5.271, 6.706, 16.992], [8.198, 6.145, 18.137], [5.202, 2.547, 23.808], [6.452, 9.843, 19.665], [8.266, 0.356, 14.321], [1.259, 7.802, 23.449], [1.254, 0.801, 23.444], [1.27, 6.284, 19.346], [3.843, 9.548, 22.338], [7.649, 6.045, 23.87], [9.087, 2.552, 22.336], [7.893, 8.2, 13.916], [10.459, 9.56, 23.83], [3.838, 2.548, 22.331], [3.959, 6.241, 20.229], [4.932, 5.032, 18.27], [9.288, 6.106, 20.219], [8.369, 2.168, 13.687], [3.95, 9.674, 20.208], [6.499, 4.296, 23.437], [2.91, 5.128, 18.89], [9.096, 9.552, 22.35], [2.728, 7.8, 22.054], [5.907, 3.756, 19.559], [8.447, 3.474, 15.198], [6.774, 1.925, 19.995], [6.002, 7.477, 13.907], [2.716, 9.602, 18.114], [1.963, 0.918, 18.943], [7.064, 5.819, 16.586], [7.042, 4.709, 15.111], [4.76, 6.362, 15.031], [0.06, 7.72, 19.69], [0.947, 0.22, 20.348], [7.732, 4.459, 19.174], [1.285, 6.307, 12.325], [1.508, 1.405, 13.93], [1.904, 9.418, 16.617], [7.33, 5.905, 13.742], [2.355, 6.204, 13.833], [10.482, 1.911, 14.801], [0.258, 2.321, 17.578], [3.029, 5.101, 15.277], [6.57, 7.24, 18.659], [2.87, 1.328, 15.102], [4.171, 0.363, 17.735], [9.55, 7.694, 18.157], [5.876, 1.023, 15.523], [5.528, 2.478, 18.014], [8.334, 6.962, 11.635]]}, "structure_after_r2SCAN": {"cell_angstrom": [10.5, 10.5, 29.0], "elements": "O Si O O O O O O Si Si O O O Si O O O Si O O Si O O O Si Si O Si Si Si Si O O O O O O Si Si O Si O Si O O O O O Si Si O O O Si O O O Si O O Si O Si O O Si Si O O O O O Hf O O O Hf O O O O O O O O O Hf O Hf O O O O O O O Hf O O O O O Hf O Hf O O O Hf O Hf Hf Hf O O O Hf O Hf Hf O O O Hf Hf O Hf O Hf O O Hf O O O Hf O Hf Hf Hf O Hf O O Nb Nb O O Li O Nb Li O Nb Nb O O O O O Nb O O O O O O O", "tags": "110000110001111101010001101100011000100010010101110001001001010101101000212111222211222212122122111221111212222212121111211221222122111112122111111111111111111111111111", "positions_angstrom": [[0.557, 2.493, 10.055], [0.792, 1.125, 9.226], [7.84, 9.416, 5.596], [8.157, 5.403, 7.385], [1.144, 0.239, 5.843], [3.814, 4.537, 5.583], [7.298, 8.159, 9.585], [7.226, 0.662, 9.375], [5.002, 1.686, 6.118], [2.759, 5.348, 6.546], [5.724, 2.92, 5.372], [4.626, 1.136, 12.251], [5.457, 9.724, 10.487], [4.78, 10.037, 11.922], [9.629, 2.543, 12.205], [10.093, 6.509, 13.449], [7.448, 3.324, 8.894], [8.545, 6.885, 13.209], [1.737, 1.59, 7.965], [3.297, 9.445, 11.788], [8.158, 5.497, 5.758], [0.932, 2.723, 5.645], [3.029, 6.828, 5.964], [8.888, 5.56, 9.577], [1.604, 2.377, 18.3], [9.995, 9.21, 8.648], [9.787, 8.226, 9.91], [0.453, 3.139, 11.539], [6.322, 9.556, 6.162], [4.019, 7.942, 6.58], [8.679, 4.283, 8.436], [5.16, 5.582, 9.972], [4.559, 3.965, 12.042], [1.177, 5.092, 6.445], [6.14, 9.698, 7.78], [0.122, 8.522, 5.6], [0.461, 4.755, 11.516], [4.744, 5.787, 8.442], [5.435, 4.437, 5.827], [9.903, 0.354, 8.698], [4.429, 5.484, 11.439], [5.652, 0.36, 5.502], [0.051, 3.935, 6.222], [6.727, 2.61, 12.634], [9.838, 3.474, 7.617], [5.46, 2.428, 10.2], [8.956, 8.503, 7.636], [1.417, 0.013, 10.274], [1.728, 9.597, 11.586], [6.418, 2.044, 8.97], [4.578, 7.365, 8.017], [5.369, 8.294, 5.748], [9.338, 4.465, 5.269], [8.542, 7.142, 10.058], [8.583, 6.984, 5.358], [2.973, 9.179, 6.489], [1.723, 2.662, 12.497], [1.333, 9.26, 6.446], [5.412, 1.902, 7.663], [1.117, 10.341, 12.907], [9.041, 8.372, 6.014], [5.489, 9.21, 13.138], [1.845, 1.586, 6.345], [2.798, 3.112, 17.484], [5.596, 4.886, 7.389], [5.353, 2.549, 11.806], [6.582, 9.62, 9.332], [3.397, 1.702, 5.935], [1.168, 8.072, 11.615], [3.217, 5.222, 8.129], [0.969, 8.95, 8.003], [6.674, 5.241, 5.128], [6.423, 7.812, 23.379], [1.342, 8.987, 19.39], [10.379, 6.074, 23.752], [4.043, 8.107, 18.039], [7.147, 10.137, 15.697], [2.924, 5.93, 16.94], [2.321, 9.57, 23.799], [5.126, 9.561, 23.748], [2.639, 4.314, 21.975], [-0.08, 4.325, 21.789], [6.034, 8.354, 15.771], [9.228, 2.373, 20.076], [2.321, 6.064, 23.793], [7.895, 0.815, 21.988], [6.421, 0.813, 23.375], [7.567, 9.566, 23.805], [10.129, 3.556, 16.102], [-0.074, 0.816, 21.792], [5.121, 6.599, 12.396], [10.371, 2.577, 23.743], [2.645, 0.815, 21.984], [2.857, 5.848, 11.29], [5.176, 7.806, 21.79], [7.898, 7.819, 21.994], [4.928, 0.946, 19.536], [1.279, 4.261, 15.26], [9.243, 9.562, 20.139], [5.169, 4.311, 21.782], [2.315, 2.569, 23.794], [4.212, 3.753, 15.212], [8.074, 0.529, 19.359], [1.363, 3.603, 19.407], [4.395, 2.005, 16.362], [-0.072, 7.831, 21.799], [9.751, 4.842, 17.622], [7.892, 4.321, 21.982], [3.759, 6.064, 22.266], [7.562, 2.566, 23.794], [9.01, 6.069, 22.278], [1.172, 4.318, 23.372], [9.871, 4.17, 19.63], [5.174, 0.808, 21.787], [7.956, 0.216, 17.426], [5.124, 6.057, 23.744], [5.17, 8.142, 19.763], [4.052, 2.696, 20.154], [5.212, 6.698, 16.957], [8.133, 6.15, 18.074], [5.12, 2.564, 23.741], [6.368, 9.874, 19.592], [8.252, 0.364, 14.286], [1.177, 7.819, 23.382], [1.172, 0.818, 23.377], [1.196, 6.278, 19.304], [3.761, 9.565, 22.271], [7.567, 6.062, 23.803], [9.005, 2.57, 22.269], [7.861, 8.223, 13.89], [10.377, 9.577, 23.763], [3.756, 2.565, 22.264], [3.881, 6.252, 20.17], [4.864, 5.034, 18.226], [9.206, 6.128, 20.153], [8.349, 2.169, 13.649], [3.868, 9.688, 20.142], [6.417, 4.314, 23.37], [2.834, 5.114, 18.859], [9.014, 9.57, 22.283], [2.646, 7.817, 21.987], [5.847, 3.774, 19.518], [8.394, 3.488, 15.142], [6.685, 1.949, 19.95], [5.97, 7.474, 13.892], [2.655, 9.6, 18.04], [1.916, 0.923, 18.884], [6.999, 5.809, 16.533], [6.952, 4.685, 15.055], [4.699, 6.371, 15.008], [-0.017, 7.73, 19.627], [0.867, 0.233, 20.275], [7.67, 4.47, 19.124], [1.266, 6.316, 12.299], [1.467, 1.405, 13.896], [1.839, 9.418, 16.55], [7.304, 5.93, 13.732], [2.326, 6.222, 13.808], [10.436, 1.904, 14.763], [0.18, 2.302, 17.518], [2.963, 5.1, 15.258], [6.514, 7.243, 18.626], [2.825, 1.321, 15.068], [4.099, 0.37, 17.661], [9.493, 7.698, 18.082], [5.846, 1.033, 15.468], [5.468, 2.488, 17.96], [8.312, 6.963, 11.62]]}, "run_times": ["melt and quench of 2 cells with the learned potential PET-MAD, 64 runs (168 atoms): 2,368 to 6,025 s each on 4 vCPUs (AMD EPYC, Intel Xeon).", "r²SCAN relaxation, 128 runs (168 atoms): 86 to 1,017 s each on 16 vCPUs (AMD EPYC, Intel Xeon).", "HSE06 single point, 4 runs (168 atoms): 381 to 480 s each on 16 vCPUs (AMD EPYC)."]}